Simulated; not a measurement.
{"molecule": "PhEt", "what": "How ethylbenzene ionises, takes up an electron and breaks into ions, in the gas", "formula": "C8H10", "smiles": "CCc1ccccc1", "about": "Each species is calculated as one molecule in vacuum, in its lowest form found. Molecules are chosen to fill series, and some have never been made.", "series": ["The ions of the benzenes PhX, in the gas", "Ions by the loss of CH3 from the benzenes PhX, in the gas", "Ions by the loss of H from the benzenes PhX, in the gas", "Ions by the loss of all but Ph from the benzenes PhX, in the gas"], "method": {"program": "PySCF 2.15.1, with density fitting. Our own code converges most of its orbitals, by direct minimisation, moves the atoms, and does some of its sums in a faster order.", "structures": "Relaxed in ωB97X-D3(BJ) and def2-TZVP (def2-SVP on C and H past 12 atoms), with core potentials beyond Kr, and with diffuse s and p functions for an anion. Differences of its forces gave the harmonic vibrations. Hirshfeld's charges and spins rest on spherical, spin-restricted Hartree–Fock atoms in their ground configurations, with fractional fillings.", "search": "A neutral's shapes, conformers and spins were searched with the learned potential OrbMol-v2, and then with DFT. Each ion was relaxed in its likely spins, first in def2-SVP, from the neutral's structure, from forms that the potential proposed and, with up to 8 atoms, from stretched and bent ones. It's the lowest form that any start reached, even if its bonds changed. Other isomers weren't searched for, and may lie lower.", "energies": "Differences of single points on those structures, with all electrons and scalar relativity (X2C), in x2c-TZVPPall with diffuse s, p and d functions (on H, x2c-TZVPall with a diffuse s). Each electronic state is the lowest found in ωB97X-D3(BJ), and the other methods start from it. Open shells are unrestricted, and so is a singlet where that was found to lower it. The main method is ωB97M-V, whose VV10 term is added after convergence, and B2GP-PLYP is a double hybrid. Each species has the spin that is lowest in ωB97M-V, unless all three other functionals put another lower. PBE0, and r²SCAN more so, tend to spread a hole or an extra electron too widely, which makes such ions too stable. An anion counts only if it holds its electron, in ωB97M-V and at its own structure, since the energy of one that doesn't depends on the basis.", "CCSD(T)": "On BHandHLYP's determinant of the same state, in x2c-QZVPPall with diffuse s to f functions (on H, x2c-TZVPPall with diffuse s and p). The empty orbitals are cut to the natural ones with fillings over about 10⁻⁴, and MP2 adds the rest. The valence is correlated, with the outer core of groups 1 to 12 and the filled d shell of groups 13 and 14. It isn't extrapolated to a complete basis.", "shared_terms": "Every method's value includes the same spin–orbit shift, from two-component X2C with Boettger's screening, in a split-valence basis, with 30% exact and 70% non-collinear Slater exchange, whose spin part is scaled where a transition metal's spin would otherwise change. In tests that scaling itself lowered a state by up to 0.14 eV (2% of an ionisation energy), and which states had it isn't recorded. The shift can also miss much of a degenerate level's lowering, which matters most in small radicals of heavy metals. Adiabatic values and thresholds are for 0 K, with the same unscaled zero-point energies. Vertical ones have none. An affinity is positive where the anion lies below the neutral.", "neutrals_whose_search_was_refined_in_PBE0-D3(BJ)_in_dft": ["PhEt", "CH2Ph", "CH3", "Ph", "C2H5"]}, "checks_against_measurements": ["On 58 measured vertical ionisation energies of main-group molecules (all closed-shell, and mostly halides, hydrides and organics), ωB97M-V is off by a mean of 0.14 eV (1.3%), which passes the limit of 3% that was set beforehand, as do its trends. Its mean signed error is -0.7%, and its largest is 0.64 eV. Its differences between related molecules are 8% off, and 123 of the 123 that are clearly not zero have the right sign. The other methods' mean errors are PBE0-D3(BJ) 2.6% on 58, r²SCAN-D4 3.9% on 58, B2GP-PLYP-D3(BJ) 1.5% on 58, CCSD(T) 0.8% on 57.", "On 34 measured adiabatic ionisation energies of main-group molecules (mostly small hydrides, halides and alkyls, and none of Ga, In, Sn or Zn), ωB97M-V is off by a mean of 0.16 eV (1.6%), which passes the limit of 3% that was set beforehand, as do its trends. Its mean signed error is -1.5%, and its largest is 0.49 eV. Its differences between related molecules are 6% off, and 62 of the 63 that are clearly not zero have the right sign. The other methods' mean errors are PBE0-D3(BJ) 2.0% on 52, r²SCAN-D4 2.6% on 52, B2GP-PLYP-D3(BJ) 1.4% on 52, CCSD(T) 0.7% on 52. Cases that ωB97M-V was probably fitted to don't count for it.", "On 16 measured thresholds of dissociative ionisation (of halomethanes, three hydrides and three carbonyls), ωB97M-V is off by a mean of 0.25 eV (2.1%), which passes the limit of 3% that was set beforehand, as do its trends. Its mean signed error is -2.1%, and its largest is 0.86 eV. Its differences between related molecules are 8% off, and 20 of the 21 that are clearly not zero have the right sign. The other methods' mean errors are PBE0-D3(BJ) 0.8% on 16, r²SCAN-D4 2.1% on 16, B2GP-PLYP-D3(BJ) 4.0% on 16, CCSD(T) 1.0% on 14.", "Vertical affinities and the other thresholds have no check of their own."], "check_of_the_search": "120 of these molecules, of up to 25 atoms, were drawn at random and calculated again from other starts, with twice the search. Of 63 main-group ones, 59 kept their ionisation energies and adiabatic affinity within 0.05 eV (about 0.5% of an ionisation energy), and in 1 a value changed by over 0.2 eV or only one search found the ion. Of 57 with a transition metal, 54 kept their ionisation energies and adiabatic affinity within 0.05 eV (about 0.5% of an ionisation energy), and in none a value changed by over 0.2 eV or only one search found the ion.", "check_in_a_second_code": "Psi4 1.11 repeated ωB97M-V's single points for 56 small molecules drawn at random, from its own first guess and with no search for the electronic state. Of 99 adiabatic ionisation energies and affinities, 88 agree within 0.02 eV (about 0.2% of an ionisation energy, or 1% of an affinity), and 9 differ by over 0.1 eV. In 8 of those Psi4's total energies are the higher, as they would be if it stopped in a higher state. The median difference is 0.3 meV. ", "doubts": ["Some of these results are doubtful; see the notes after them."], "ionisation": {"vertical_ionisation_energy": {"eV": {"ωB97M-V": 8.8, "PBE0-D3(BJ)": 8.73, "r²SCAN-D4": 8.68, "B2GP-PLYP-D3(BJ)": 8.86, "CCSD(T)": 8.96}, "agreement": "They agree on its sign, and span 0.28 eV (3% of ωB97M-V's).", "of_which_eV": {"spin–orbit": 0.0}}, "adiabatic_ionisation_energy": {"eV": {"ωB97M-V": 8.57, "PBE0-D3(BJ)": 8.5, "r²SCAN-D4": 8.44, "B2GP-PLYP-D3(BJ)": 8.67, "CCSD(T)": 8.76}, "agreement": "They agree on its sign, and span 0.32 eV (4% of ωB97M-V's).", "of_which_eV": {"zero-point": -0.06, "spin–orbit": 0.0}}, "the_ion's_relaxation_from_the_neutral's_structure_in_ωB97M-V_eV": -0.17, "the_orbital_that_is_emptied_in_ωB97M-V": {"percent_on": {"C 2p": 96}, "rms_radius_Å": 1.9, "without_that_electron_it_is_a": "doublet"}}, "attachment": {"notes": ["At the neutral's structure, PhEt⁻ isn't bound in these calculations, so no vertical affinity is given.", "No form of PhEt⁻ was found that holds its electron and lies less than 1 eV above PhEt, in ωB97X-D3(BJ) and without zero-point energy."]}, "breaking": {"a_threshold_is": "The least energy that an electron has to bring, for two parts at rest in their lowest forms. An ion can appear later than that, since no barrier or rate of breaking is calculated, and attachment happens only at the molecule's resonances, which aren't calculated either. A negative threshold means that the step gives out energy. To break a bond into neutrals or an ion pair, an electron usually has to excite the molecule first, which can take several eV more than the energy given. Only the breaks that are listed were calculated, and another, such as one within a ligand or the loss of H2 or HX, may need less.", "breaks": [{"parts": [{"species": "CH2Ph", "name": "benzyl radical", "spins": {"CH2Ph": "doublet", "CH2Ph⁺": "singlet", "CH2Ph⁻": "singlet"}, "in_ωB97M-V_eV": {"adiabatic ionisation energy": 7.17, "adiabatic electron affinity": 0.87}}, {"species": "CH3", "name": "methyl radical", "spins": {"CH3": "doublet", "CH3⁺": "singlet", "CH3⁻": "singlet"}, "in_ωB97M-V_eV": {"adiabatic ionisation energy": 9.74, "adiabatic electron affinity": 0.05}}], "thresholds": [{"bond dissociation energy at 0 K": "PhEt → CH2Ph + CH3", "eV": {"ωB97M-V": 3.33, "PBE0-D3(BJ)": 3.19, "r²SCAN-D4": 2.89, "B2GP-PLYP-D3(BJ)": 3.36, "CCSD(T)": 3.31}, "agreement": "They agree on its sign, and span 0.47 eV (14% of ωB97M-V's).", "of_which_eV": {"zero-point": -0.35, "spin–orbit": 0.0}}, {"dissociative ionisation": "e⁻ + PhEt → CH2Ph⁺ + CH3 + 2 e⁻", "eV": {"ωB97M-V": 10.49, "PBE0-D3(BJ)": 10.47, "r²SCAN-D4": 10.24, "B2GP-PLYP-D3(BJ)": 10.35, "CCSD(T)": 10.52}, "agreement": "They agree on its sign, and span 0.28 eV (3% of ωB97M-V's).", "of_which_eV": {"zero-point": -0.28, "spin–orbit": 0.0}, "dissociation_energy_of_PhEt⁺_into_these_in_ωB97M-V_eV": 1.92}, {"dissociative ionisation": "e⁻ + PhEt → CH2Ph + CH3⁺ + 2 e⁻", "eV": {"ωB97M-V": 13.06, "PBE0-D3(BJ)": 13.19, "r²SCAN-D4": 13.04, "B2GP-PLYP-D3(BJ)": 13.13, "CCSD(T)": 13.12}, "agreement": "They agree on its sign, and span 0.15 eV (1% of ωB97M-V's).", "of_which_eV": {"zero-point": -0.31, "spin–orbit": 0.0}, "dissociation_energy_of_PhEt⁺_into_these_in_ωB97M-V_eV": 4.49}, {"dissociative attachment": "e⁻ + PhEt → CH2Ph⁻ + CH3", "eV": {"ωB97M-V": 2.46, "PBE0-D3(BJ)": 2.38, "r²SCAN-D4": 2.11, "B2GP-PLYP-D3(BJ)": 2.38, "CCSD(T)": 2.41}, "agreement": "They agree on its sign, and span 0.35 eV (14% of ωB97M-V's).", "of_which_eV": {"zero-point": -0.41, "spin–orbit": 0.0}}, {"dissociative attachment": "e⁻ + PhEt → CH2Ph + CH3⁻", "eV": {"ωB97M-V": 3.27, "PBE0-D3(BJ)": 3.27, "r²SCAN-D4": 3.02, "B2GP-PLYP-D3(BJ)": 3.4, "CCSD(T)": 3.26}, "agreement": "They agree on its sign, and span 0.38 eV (12% of ωB97M-V's).", "of_which_eV": {"zero-point": -0.38, "spin–orbit": 0.0}}, {"ion pair": "e⁻ + PhEt → CH2Ph⁺ + CH3⁻ + e⁻", "eV": {"ωB97M-V": 10.44, "PBE0-D3(BJ)": 10.54, "r²SCAN-D4": 10.37, "B2GP-PLYP-D3(BJ)": 10.4, "CCSD(T)": 10.47}, "agreement": "They agree on its sign, and span 0.17 eV (2% of ωB97M-V's).", "of_which_eV": {"zero-point": -0.31, "spin–orbit": 0.0}}]}, {"parts": [{"species": "C8H9 (SMILES C[CH]c1ccccc1)", "spins": {"C8H9 (SMILES C[CH]c1ccccc1)": "doublet", "C8H9⁺ (from the SMILES C[CH]c1ccccc1)": "singlet", "C8H9⁻ (from the SMILES C[CH]c1ccccc1)": "singlet"}, "in_ωB97M-V_eV": {"adiabatic ionisation energy": 6.73, "adiabatic electron affinity": 0.75}}, {"species": "H", "name": "hydrogen atom", "spins": {"H": "doublet", "H⁺": "singlet", "H⁻": "singlet"}, "in_ωB97M-V_eV": {"adiabatic ionisation energy": 13.45, "adiabatic electron affinity": 0.76}}], "thresholds": [{"bond dissociation energy at 0 K": "PhEt → C8H9 (SMILES C[CH]c1ccccc1) + H", "eV": {"ωB97M-V": 3.7, "PBE0-D3(BJ)": 3.52, "r²SCAN-D4": 3.43, "B2GP-PLYP-D3(BJ)": 3.76, "CCSD(T)": 3.74}, "agreement": "They agree on its sign, and span 0.33 eV (9% of ωB97M-V's).", "of_which_eV": {"zero-point": -0.39, "spin–orbit": 0.0}}, {"dissociative ionisation": "e⁻ + PhEt → C8H9⁺ (from the SMILES C[CH]c1ccccc1) + H + 2 e⁻", "eV": {"ωB97M-V": 10.43, "PBE0-D3(BJ)": 10.32, "r²SCAN-D4": 10.28, "B2GP-PLYP-D3(BJ)": 10.33, "CCSD(T)": 10.55}, "agreement": "They agree on its sign, and span 0.27 eV (3% of ωB97M-V's).", "of_which_eV": {"zero-point": -0.33, "spin–orbit": 0.0}, "dissociation_energy_of_PhEt⁺_into_these_in_ωB97M-V_eV": 1.86}, {"dissociative ionisation": "e⁻ + PhEt → C8H9 (SMILES C[CH]c1ccccc1) + H⁺ + 2 e⁻", "eV": {"ωB97M-V": 17.16, "PBE0-D3(BJ)": 17.15, "r²SCAN-D4": 17.03, "B2GP-PLYP-D3(BJ)": 17.34, "CCSD(T)": 17.34}, "agreement": "They agree on its sign, and span 0.31 eV (2% of ωB97M-V's).", "of_which_eV": {"zero-point": -0.39, "spin–orbit": 0.0}, "dissociation_energy_of_PhEt⁺_into_these_in_ωB97M-V_eV": 8.59}, {"dissociative attachment": "e⁻ + PhEt → C8H9⁻ (from the SMILES C[CH]c1ccccc1) + H", "eV": {"ωB97M-V": 2.95, "PBE0-D3(BJ)": 2.82, "r²SCAN-D4": 2.76, "B2GP-PLYP-D3(BJ)": 2.9, "CCSD(T)": 2.93}, "agreement": "They agree on its sign, and span 0.19 eV (6% of ωB97M-V's).", "of_which_eV": {"zero-point": -0.46, "spin–orbit": 0.0}}, {"dissociative attachment": "e⁻ + PhEt → C8H9 (SMILES C[CH]c1ccccc1) + H⁻", "eV": {"ωB97M-V": 2.94, "PBE0-D3(BJ)": 2.93, "r²SCAN-D4": 2.75, "B2GP-PLYP-D3(BJ)": 3.26, "CCSD(T)": 3.02}, "agreement": "They agree on its sign, and span 0.51 eV (17% of ωB97M-V's).", "of_which_eV": {"zero-point": -0.39, "spin–orbit": 0.0}}, {"ion pair": "e⁻ + PhEt → C8H9⁺ (from the SMILES C[CH]c1ccccc1) + H⁻ + e⁻", "eV": {"ωB97M-V": 9.67, "PBE0-D3(BJ)": 9.73, "r²SCAN-D4": 9.6, "B2GP-PLYP-D3(BJ)": 9.82, "CCSD(T)": 9.82}, "agreement": "They agree on its sign, and span 0.22 eV (2% of ωB97M-V's).", "of_which_eV": {"zero-point": -0.33, "spin–orbit": 0.0}}]}, {"parts": [{"species": "Ph", "name": "phenyl radical", "spins": {"Ph": "doublet", "Ph⁺": "singlet", "Ph⁻": "singlet"}, "in_ωB97M-V_eV": {"adiabatic ionisation energy": 8.08, "adiabatic electron affinity": 1.12}}, {"species": "C2H5", "name": "ethyl radical", "spins": {"C2H5": "doublet", "C2H5⁺": "singlet", "C2H5⁻": "singlet"}, "in_ωB97M-V_eV": {"adiabatic ionisation energy": 7.99, "adiabatic electron affinity": -0.24}}], "thresholds": [{"bond dissociation energy at 0 K": "PhEt → Ph + C2H5", "eV": {"ωB97M-V": 4.35, "PBE0-D3(BJ)": 4.2, "r²SCAN-D4": 3.92, "B2GP-PLYP-D3(BJ)": 4.3, "CCSD(T)": 4.35}, "agreement": "They agree on its sign, and span 0.43 eV (10% of ωB97M-V's).", "of_which_eV": {"zero-point": -0.29, "spin–orbit": 0.0}}, {"dissociative ionisation": "e⁻ + PhEt → Ph⁺ + C2H5 + 2 e⁻", "eV": {"ωB97M-V": 12.42, "PBE0-D3(BJ)": 12.45, "r²SCAN-D4": 12.16, "B2GP-PLYP-D3(BJ)": 12.46, "CCSD(T)": 12.59}, "agreement": "They agree on its sign, and span 0.43 eV (3% of ωB97M-V's).", "of_which_eV": {"zero-point": -0.35, "spin–orbit": 0.0}, "dissociation_energy_of_PhEt⁺_into_these_in_ωB97M-V_eV": 3.86}, {"dissociative ionisation": "e⁻ + PhEt → Ph + C2H5⁺ + 2 e⁻", "eV": {"ωB97M-V": 12.34, "PBE0-D3(BJ)": 12.36, "r²SCAN-D4": 12.21, "B2GP-PLYP-D3(BJ)": 12.39, "CCSD(T)": 12.44}, "agreement": "They agree on its sign, and span 0.23 eV (2% of ωB97M-V's).", "of_which_eV": {"zero-point": -0.25, "spin–orbit": 0.0}, "dissociation_energy_of_PhEt⁺_into_these_in_ωB97M-V_eV": 3.77}, {"dissociative attachment": "e⁻ + PhEt → Ph⁻ + C2H5", "eV": {"ωB97M-V": 3.22, "PBE0-D3(BJ)": 3.28, "r²SCAN-D4": 3.07, "B2GP-PLYP-D3(BJ)": 3.24, "CCSD(T)": 3.23}, "agreement": "They agree on its sign, and span 0.21 eV (7% of ωB97M-V's).", "of_which_eV": {"zero-point": -0.35, "spin–orbit": 0.0}}, {"dissociative attachment": "e⁻ + PhEt → Ph + C2H5⁻", "eV": {"ωB97M-V": 4.59, "PBE0-D3(BJ)": 4.59, "r²SCAN-D4": 4.36, "B2GP-PLYP-D3(BJ)": 4.64, "CCSD(T)": 4.57}, "agreement": "They agree on its sign, and span 0.28 eV (6% of ωB97M-V's).", "of_which_eV": {"zero-point": -0.33, "spin–orbit": 0.0}}, {"ion pair": "e⁻ + PhEt → Ph⁻ + C2H5⁺ + e⁻", "eV": {"ωB97M-V": 11.22, "PBE0-D3(BJ)": 11.45, "r²SCAN-D4": 11.35, "B2GP-PLYP-D3(BJ)": 11.33, "CCSD(T)": 11.32}, "agreement": "They agree on its sign, and span 0.23 eV (2% of ωB97M-V's).", "of_which_eV": {"zero-point": -0.32, "spin–orbit": 0.0}}]}], "notes": ["In ωB97M-V the lowest dissociative ionisation here is e⁻ + PhEt → C8H9⁺ (from the SMILES C[CH]c1ccccc1) + H + 2 e⁻, at 10.43 eV. Another is lower in r²SCAN-D4 and CCSD(T).", "In ωB97M-V the lowest dissociative attachment here is e⁻ + PhEt → CH2Ph⁻ + CH3, at 2.46 eV. It's the lowest in the other methods too."]}, "structures": [{"species": "PhEt", "spin": "singlet", "in_ωB97X-D3(BJ)": {"parts": [{"part": "CH3", "count": 1, "distances_Å": {"C–H": [1.102, 1.102, 1.102]}, "Hirshfeld_charge_e": 0.01}, {"part": "CH2", "count": 1, "distances_Å": {"C–C": 1.533, "C–H": [1.102, 1.102]}, "Hirshfeld_charge_e": 0.02}, {"part": "C", "count": 1, "distances_Å": {"C–C": 1.513}, "Hirshfeld_charge_e": -0.01}, {"part": "CH", "count": 4, "distances_Å": {"C–C": 1.401, "C–H": 1.095}, "Hirshfeld_charge_e": -0.01}, {"part": "CH", "count": 1, "distances_Å": {"C–C": [1.396, 1.401], "C–H": 1.095}, "Hirshfeld_charge_e": -0.01}], "zero_point_energy_eV": 4.31, "atoms_Å": "C 0.000 0.000 0.000; C 0.315 0.745 1.302; C 1.793 1.035 1.452; C 2.349 2.213 0.937; C 3.719 2.460 1.030; C 4.560 1.528 1.641; C 4.018 0.350 2.159; C 2.647 0.108 2.064; H -1.079 -0.203 -0.094; H 0.316 0.590 -0.875; H 0.535 -0.962 -0.040; H -0.248 1.692 1.331; H -0.030 0.148 2.162; H 1.695 2.950 0.458; H 4.134 3.388 0.624; H 5.634 1.720 1.716; H 4.668 -0.385 2.643; H 2.229 -0.817 2.475"}}, {"species": "PhEt⁺", "spin": "doublet", "⟨S²⟩_in_ωB97M-V": 0.77, "starts_relaxed": {"by the learned potential": 44, "by DFT": 3}, "in_ωB97X-D3(BJ)": {"parts": [{"part": "CH3", "count": 1, "distances_Å": {"C–H": [1.099, 1.101, 1.101]}, "Hirshfeld_charge_e": 0.09, "Hirshfeld_spin": 0.01}, {"part": "CH2", "count": 1, "distances_Å": {"C–C": 1.523, "C–H": [1.11, 1.111]}, "Hirshfeld_charge_e": 0.14, "Hirshfeld_spin": 0.1}, {"part": "C", "count": 1, "distances_Å": {"C–C": 1.482}, "Hirshfeld_charge_e": 0.12, "Hirshfeld_spin": 0.29}, {"part": "CH", "count": 1, "distances_Å": {"C–C": 1.433, "C–H": 1.091}, "Hirshfeld_charge_e": 0.1, "Hirshfeld_spin": 0.07}, {"part": "CH", "count": 1, "distances_Å": {"C–C": 1.371, "C–H": 1.093}, "Hirshfeld_charge_e": 0.12, "Hirshfeld_spin": 0.05}, {"part": "CH", "count": 1, "distances_Å": {"C–C": 1.429, "C–H": 1.095}, "Hirshfeld_charge_e": 0.2, "Hirshfeld_spin": 0.35}, {"part": "CH", "count": 1, "distances_Å": {"C–C": 1.419, "C–H": 1.093}, "Hirshfeld_charge_e": 0.1, "Hirshfeld_spin": 0.0}, {"part": "CH", "count": 1, "distances_Å": {"C–C": [1.37, 1.449], "C–H": 1.094}, "Hirshfeld_charge_e": 0.12, "Hirshfeld_spin": 0.14}], "zero_point_energy_eV": 4.249, "atoms_Å": "C 0.000 0.000 0.000; C 0.371 -0.048 1.476; C 1.725 0.406 1.873; C 2.687 0.892 0.928; C 3.925 1.296 1.355; C 4.257 1.233 2.744; C 3.323 0.756 3.699; C 2.084 0.351 3.276; H -1.027 -0.368 -0.134; H 0.037 1.026 -0.396; H 0.660 -0.638 -0.607; H -0.342 0.540 2.092; H 0.256 -1.072 1.890; H 2.423 0.935 -0.130; H 4.667 1.668 0.644; H 5.249 1.559 3.073; H 3.597 0.716 4.756; H 1.343 -0.022 3.989"}}], "notes_on_the_results": {"doubts": ["In the reference determinant of B2GP-PLYP-D3(BJ), CH2Ph is a mixture of spins (⟨S²⟩ is 0.95, against 0.75 for a pure doublet), which makes B2GP-PLYP-D3(BJ) less sure.", "In the reference determinant of B2GP-PLYP-D3(BJ), C8H9 (SMILES C[CH]c1ccccc1) is a mixture of spins (⟨S²⟩ is 0.94, against 0.75 for a pure doublet), which makes B2GP-PLYP-D3(BJ) less sure."]}, "run_times": ["ωB97X-D3(BJ) relaxations of a neutral species, with its vibrations, and its single points in four functionals and with spin–orbit coupling, and its ions at that structure, its Hartree–Fock orbitals and its dipole in small fields, in PySCF, 3 runs (14 to 18 atoms): 493 to 777 s each on 8 vCPUs (AMD EPYC).", "CCSD(T) in a quadruple-zeta basis, in PySCF, 15 runs (14 to 18 atoms): 189 to 4,545 s each on 16 vCPUs (AMD EPYC, Intel Xeon).", "search over the ions' shapes, conformers and spins, with the learned potential OrbMol-v2, 6 runs (4 to 18 atoms): 24 to 123 s each on 4 vCPUs (AMD EPYC).", "ωB97X-D3(BJ) relaxations of a cation, with its vibrations, and its single points in four functionals and with spin–orbit coupling, in PySCF, 3 runs (14 to 18 atoms): 252 to 676 s each on 8 vCPUs (AMD EPYC).", "ωB97X-D3(BJ) relaxations of an anion, in PySCF (18 atoms): 108 s on 8 vCPUs (AMD EPYC).", "ωB97X-D3(BJ) relaxations of an anion, with its vibrations, and its single points in four functionals and with spin–orbit coupling, in PySCF, 2 runs (14 to 17 atoms): 333 to 688 s each on 8 vCPUs (AMD EPYC).", "ωB97X-D3(BJ) relaxations of a neutral species, with its vibrations, and its single points in four functionals and with spin–orbit coupling, and its ions at that structure, its Hartree–Fock orbitals and its dipole in small fields, in PySCF, 4 runs (1 to 11 atoms): 6 to 1,164 s each on 4 vCPUs (AMD EPYC).", "CCSD(T) in a quadruple-zeta basis, in PySCF, 9 runs (1 to 7 atoms): 4 to 39 s each on 4 vCPUs (AMD EPYC).", "ωB97X-D3(BJ) relaxations of a cation, with its vibrations, and its single points in four functionals and with spin–orbit coupling, in PySCF, 4 runs (1 to 11 atoms): 4 to 620 s each on 4 vCPUs (AMD EPYC).", "ωB97X-D3(BJ) relaxations of an anion, with its vibrations, and its single points in four functionals and with spin–orbit coupling, in PySCF, 4 runs (1 to 11 atoms): 4 to 691 s each on 4 vCPUs (AMD EPYC, Intel Xeon).", "search over shapes, conformers and spins, with the learned potential OrbMol-v2 (17 atoms): 57 s on 4 vCPUs (AMD EPYC).", "CCSD(T) in a quadruple-zeta basis, in PySCF, 6 runs (11 atoms): 66 to 572 s each on 8 vCPUs (AMD EPYC)."]}